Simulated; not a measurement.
{"formula": "Mg5Zn", "space_group": "Cm", "property": "relaxed structure and formation energy", "method": {"name": "r²SCAN", "program": "dft", "known_error": "On alloys and other crystals with few anions or none in our tests, it missed measured formation enthalpies by 0.05 eV per atom and volumes by 1.5% on average. Its competing phases and elements may have used any of our builds. Put on one zero, their energies agreed within 0.13 meV per atom in nine of ten, but about one magnetic run in fifty ended in another state."}, "notes": ["DFT took every step of the relaxation. No distortion of lower symmetry was looked for, except any that an order of spins or orbitals brings, so the crystal may be unstable against one.", "The hull is built from a list of measured and predicted phases of these elements, in the same method. Most of those were relaxed by a learned potential and then loosely by DFT, which in a few left the potential's cell as it was.", "The states at the Fermi level are averaged over about 0.1 eV.", "A label such as Mg1 counts that element's sites, in the structure's order.", "The formation energy is relative to hcp Mg and hcp Zn."], "caution": "Some of these results are doubtful; see the notes after them.", "values": {"formation_energy_eV_per_atom": 0.0, "energy_above_hull_meV_per_atom": 41, "cohesive_energy_eV_per_atom": 1.67, "band_gap_eV": 0.0, "states_at_fermi_level_per_eV_per_atom": 0.33, "unenhanced_sommerfeld_coefficient_mJ_per_K2_per_mol_of_atoms": 0.78, "density_g_per_cm3": 2.48, "volume_Å3_per_atom": 20.83, "magnetic_order": "none", "dimensions_of_bonding": 3, "is_polar": true, "nearest_neighbours_Å": {"Mg–Zn": 2.9, "Mg–Mg": 2.97}, "neighbours": {"Mg1": "3 Zn (2 at 2.91 and 1 at 3.30 Å) and 9 Mg at 2.97 to 3.19 Å [anticuboctahedron]", "Mg2": "10 Mg at 2.97 to 3.22 Å and 2 Zn at 3.06 Å [anticuboctahedron]", "Mg3": "2 Zn at 2.90 Å and 10 Mg at 3.06 to 3.43 Å", "Mg4": "2 Zn at 2.91 Å and 10 Mg at 3.06 to 3.43 Å", "Mg5": "11 Mg at 3.02 to 3.21 Å and 1 Zn at 3.10 Å [anticuboctahedron]", "Zn": "10 Mg at 2.90 to 3.30 Å and 2 Zn at 3.19 Å [anticuboctahedron]"}, "lowest_mixture_of_other_formulas": [{"formula": "Mg", "share_of_atoms": 0.75}, {"formula": "MgZn2", "space_group": "P6_3/mmc", "share_of_atoms": 0.25, "formation_energy_eV_per_atom": -0.165, "structure_is_from": "the Materials Project"}], "energy_above_that_mixture_meV_per_atom": 41}, "structure": {"cell": {"a": 11.32, "b": 3.19, "c": 7.203, "beta": 106.04}, "sites": [["Mg", "2a", 0, 0, 0], ["Mg", "2a", 0.0304, 0, 0.6028], ["Mg", "2a", 0.3106, 0, 0.6896], ["Mg", "2a", 0.359, 0, 0.2398], ["Mg", "2a", 0.6533, 0, 0.3377], ["Zn", "2a", 0.6998, 0, 0.9339]], "relaxed_in": "r²SCAN", "before_relaxation": {"source": "a calculated one from the Alexandria database", "space_group": "Cm", "cell": {"a": 11.86, "b": 3.098, "c": 7.198, "beta": 104.46}, "sites": [["Mg", "2a", 0, 0, 0], ["Mg", "2a", 0.0422, 0, 0.6112], ["Mg", "2a", 0.3174, 0, 0.6861], ["Mg", "2a", 0.3703, 0, 0.2581], ["Mg", "2a", 0.6574, 0, 0.3343], ["Zn", "2a", 0.7084, 0, 0.9454]]}}, "notes_on_the_results": {"notes": ["Started from a learned potential's guess instead, DFT relaxes the crystal into another form, which isn't clearly lower.", "Another structure of this formula, one from the Materials Project in space group C2/m, lies 2 meV per atom above the crystal, which counts as a tie, and has nearly the same volume.", "No moments survive from a start with parallel spins."]}, "run_times": {"relaxation_and_ground_state": ["The learned potential PET-MAD, first guess at the structure, which DFT may not use (6 atoms): 14 s on 4 vCPUs (Intel Xeon).", "r²SCAN single point, 7 runs (6 atoms): from 11 s (288 k-points, light settings) to 32 s (768 k-points) on 4 vCPUs (Intel Xeon), summing to 2.3 min.", "r²SCAN relaxation, 5 runs (6 atoms): from 17 s (288 k-points, 7 steps) to 39 s (800 k-points, 12 steps) on 16 vCPUs (Intel Xeon), summing to 2.0 min.", "r²SCAN relaxation (6 atoms, 120 k-points, 4 steps): 13 s on 4 vCPUs (Intel Xeon).", "r²SCAN single point with band energies (6 atoms, 400 k-points, bands at 447 k-points): 16 s on 16 vCPUs (Intel Xeon).", "Together these used 48 vCPU-minutes."]}}